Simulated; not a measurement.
{"formula": "La3YO6", "space_group": "Ia-3", "property": "dielectric response", "method": {"name": "r²SCAN perturbation theory, at 0 K", "program": "dft", "known_error": "In our tests against measurements, in r²SCAN, electronic permittivities of main-group and closed-shell compounds were typically 4% too high (65 crystals), and static ones under 20 were 4% off (85, mostly measured at room temperature)."}, "notes": ["The indices and the reflectance, at normal incidence, hold well below the gap and above the vibrations, and the polarisability is by Clausius and Mossotti's relation.", "Tensors have x along a and y in the plane of a and b, and a Born tensor is that of the atom at its site's listed position, with a row for each direction of the field.", "The listed frequencies are harmonic, at Γ and transverse, with each degenerate set given once. Stability away from Γ wasn't calculated.", "The remaining notes are on the crystal's structure and ground state.", "The gap in r²SCAN is typically 20 to 30% too narrow, by our tests."], "structure": {"cell": {"a": 11.192}, "sites": [["La", "24d", 0.2815, 0, 0.25], ["Y", "8a", 0, 0, 0], ["O", "48e", 0.0954, 0.1343, 0.6266]], "relaxed_in": "r²SCAN", "starting_structure": "an ordered model of a disordered alloy, made by putting other elements into a structure from the Materials Project or the Crystallography Open Database and relaxing it with the learned potential PET-OMat"}, "values": {"static_permittivity": 16.4, "electronic_permittivity": 3.96, "ionic_permittivity": 12.4, "refractive_index": 1.99, "principal_refractive_indices": [1.989, 1.989, 1.989], "birefringence": 0.0, "reflectance_below_the_gap": 0.11, "electronic_polarisability_Å3_per_formula_unit": 20.8, "static_permittivity_tensor": [[16.4, 0, 0], [0, 16.4, 0], [0, 0, 16.4]], "electronic_permittivity_tensor": [[3.96, 0, 0], [0, 3.96, 0], [0, 0, 3.96]], "born_charges_e": [{"site": "La", "mean": 3.94, "tensor": [[3.85, 0, 0], [0, 3.74, 0.4], [0, 0.43, 4.23]]}, {"site": "Y", "mean": 3.81, "tensor": [[3.81, -0.56, -0.46], [-0.46, 3.81, -0.56], [-0.56, -0.46, 3.81]]}, {"site": "O", "mean": -2.61, "tensor": [[-2.48, 0.03, 0.26], [0.08, -2.44, -0.21], [0.23, -0.18, -2.89]]}], "infrared_active_frequencies_cm-1": [93, 124, 131, 144, 163, 196, 229, 236, 265, 270, 283, 296, 338, 373, 394, 505], "permittivity_that_each_adds": [0.0, 0.13, 0.02, 0.03, 0.16, 0.07, 2.0, 0.32, 5.35, 1.15, 2.86, 0.01, 0.21, 0.06, 0.03, 0.04], "other_optical_frequencies_cm-1": [88, 95, 99, 102, 118, 129, 141, 175, 180, 191, 198, 255, 267, 274, 278, 283, 285, 292, 309, 309, 318, 336, 343, 343, 360, 385, 475, 475, 511, 516, 527, 532], "highest_polar_longitudinal_frequency_cm-1": 551}, "ground_state": {"method": "r²SCAN", "program": "dft", "energy_above_hull_meV_per_atom": 23, "magnetic_order": "none"}, "notes_on_the_results": {"notes": ["Of the 12.4 that the ions add to the mean permittivity, 5.35 comes from the vibration at 265 cm⁻¹ (kinetic energy 88% O), 2.86 from that at 283 cm⁻¹ (92% O) and 2.00 from that at 229 cm⁻¹ (89% O). The lowest vibration that adds 0.1 or more is at 124 cm⁻¹ (95% La), and adds 0.13. The polar vibrations' mean frequency, weighted by what each adds and taken over inverse squares, is 254 cm⁻¹.", "The lowest optical vibration's kinetic energy is 95% La, and the highest one's 97% O.", "The structure's symmetry forbids piezoelectricity.", "The remaining notes are on the crystal's structure and ground state.", "Another structure of this formula, one built by analogy in space group R-3, lies 20 meV per atom below the crystal."]}, "run_times": {"this_property": ["r²SCAN DFPT Γ-point phonons, permittivity and Born charges with their ground state (40 atoms, 3×3×3 k-mesh, 3×3×3 k-mesh for the density and further k-points of its own for the field's response): 2.1 min on 16 vCPUs (AMD EPYC)."]}}